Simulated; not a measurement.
{"material": "amorphous B₂Ba₂O₅ on 4H-SiC", "family": "amorphous insulators on GaN and silicon carbide", "design": {"channel": "4H-SiC", "host": "B", "guest": "Ba", "share": 0.5, "nitrogen": 0}, "what": "one periodic stack of amorphous B₂Ba₂O₅ and 4H-SiC(0001), with two interfaces", "formula": "Ba22B22C120H24O67Si120", "method": "Quenched from the melt with the learned potential PET-MAD, and partly relaxed in r²SCAN with the channel's inner planes held. The barriers use this stack's line-up, HSE06 edges for the channel, and dielectric-dependent PBE0 edges for the vibrating glass. The channel is two mirrored halves, whose backs are capped with hydrogen and face each other across a gap.", "check_against_measurements": {"summary": "Barriers for holes were compared with 18 photoemission values from three groups, mostly of simple oxides on GaN. A change of insulator within one group's values was 0.63 eV off, against 1.03 eV for predicting no change, but among the metal oxides alone it was hardly better than predicting no change. Barriers for electrons failed the same check (1.6 eV off, no better than no change), and oxynitrides, the interface's own dipole and the other properties are unchecked.", "properties": {"barrier for holes": {"bar": "missed, with an error in a change of 0.63 eV, where 0.5 was allowed and predicting no change gives 1.03", "least_change_taken_as_resolved": "0.65 eV"}}, "failed": {"barrier for electrons": "an error in a change of 1.63 eV, against a bar of 0.50 and 1.60 for predicting no change"}}, "known_limit": "Against 12 measured cases on GaN and SiC, ten of this method's conduction edges were within about 0.8 eV, as often high as low. MgO's was about 3 eV too low, and that of an oxide of Al and Ti 1.5 eV too high. So a change in the barrier for electrons between insulators was no better than predicting none.", "caveats": ["By our own rule, a cell is partly crystallised if its cations' strongest Bragg peak is over half a perfect crystal's. Glassy ones have 0.15 to 0.4 of it, and some lie between.", "The hybrid's gaps of these glasses can miss those of real films by about 2 eV either way. Silica's is 9.9 eV against a measured 8.9 (Afanas'ev and Stesmans, 2000), and MgO's barriers on GaN are 2.3 eV for holes and 0.1 for electrons, against a measured 1.2 and 2.8 (Supardan and colleagues, 2019)."], "quench_ps": 13.8, "partly_crystallised": false, "strongest_bragg_peak_of_the_cations": 0.18, "barriers_ev": {"electrons": 0.062, "holes": 2.753}, "r2scan_gap_at_one_k_point_ev": 1.647, "largest_force_left_ev_angstrom": 0.782, "structure_from_learned_potential": {"lattice_angstrom": [[9.228, 5.328, 0.0], [-9.228, 5.328, 0.0], [0.0, 0.0, 49.351]], "sites_fractional": [["Si", 0.003, 0.5031, 0.5552], ["Si", 0.1694, 0.8386, 0.5576], ["Si", 0.9986, 0.0004, 0.5576], ["Si", 0.1711, 0.3375, 0.5581], ["Si", 0.3268, 0.6647, 0.5553], ["Si", 0.3345, 0.1678, 0.544], ["Si", 0.4971, 0.502, 0.5565], ["Si", 0.6669, 0.8392, 0.5558], ["Si", 0.5077, 0.0024, 0.5558], ["Si", 0.6629, 0.331, 0.556], ["Si", 0.8349, 0.667, 0.5582], ["Si", 0.8308, 0.1659, 0.5554], ["C", 0.1656, 0.6712, 0.5423], ["C", 0.3383, 0.0013, 0.5429], ["C", 0.1655, 0.1668, 0.543], ["C", 0.3324, 0.5018, 0.5425], ["C", 0.497, 0.8317, 0.5428], ["C", 0.5005, 0.3373, 0.5415], ["C", 0.6674, 0.6695, 0.5442], ["C", 0.8355, 0.0017, 0.5426], ["C", 0.6671, 0.1682, 0.5417], ["C", 0.8326, 0.4992, 0.5437], ["C", 0.0016, 0.8361, 0.5441], ["C", 0.0012, 0.3334, 0.5439], ["Si", 0.1659, 0.6673, 0.5045], ["Si", 0.3343, 0.9984, 0.5036], ["Si", 0.1645, 0.1667, 0.5038], ["Si", 0.333, 0.5008, 0.5047], ["Si", 0.4995, 0.8325, 0.5046], ["Si", 0.5016, 0.3356, 0.5032], ["Si", 0.6669, 0.6678, 0.5054], ["Si", 0.8337, 0.9997, 0.5046], ["Si", 0.6673, 0.1671, 0.5042], ["Si", 0.8336, 0.5, 0.5051], ["Si", 0.9994, 0.8331, 0.5054], ["Si", 0.0003, 0.3336, 0.5051], ["C", 0.1667, 0.5, 0.4916], ["C", 0.3333, 0.8333, 0.4916], ["C", 0.1667, 1.0, 0.4916], ["C", 0.3333, 0.3333, 0.4916], ["C", 0.5, 0.6667, 0.4916], ["C", 0.5, 0.1667, 0.4916], ["C", 0.6667, 0.5, 0.4916], ["C", 0.8333, 0.8333, 0.4916], ["C", 0.6667, 1.0, 0.4916], ["C", 0.8333, 0.3333, 0.4916], ["C", 0.0, 0.6667, 0.4916], ["C", 0.0, 0.1667, 0.4916], ["Si", 0.1667, 0.5, 0.4532], ["Si", 0.3333, 0.8333, 0.4532], ["Si", 0.1667, 1.0, 0.4532], ["Si", 0.3333, 0.3333, 0.4532], ["Si", 0.5, 0.6667, 0.4532], ["Si", 0.5, 0.1667, 0.4532], ["Si", 0.6667, 0.5, 0.4532], ["Si", 0.8333, 0.8333, 0.4532], ["Si", 0.6667, 1.0, 0.4532], ["Si", 0.8333, 0.3333, 0.4532], ["Si", 0.0, 0.6667, 0.4532], ["Si", 0.0, 0.1667, 0.4532], ["C", 0.1667, 0.6667, 0.4405], ["C", 0.3333, 0.0, 0.4405], ["C", 0.1667, 0.1667, 0.4405], ["C", 0.3333, 0.5, 0.4405], ["C", 0.5, 0.8333, 0.4405], ["C", 0.5, 0.3333, 0.4405], ["C", 0.6667, 0.6667, 0.4405], ["C", 0.8333, 0.0, 0.4405], ["C", 0.6667, 0.1667, 0.4405], ["C", 0.8333, 0.5, 0.4405], ["C", 0.0, 0.8333, 0.4405], ["C", 0.0, 0.3333, 0.4405], ["Si", 0.1667, 0.6667, 0.4022], ["Si", 0.3333, 0.0, 0.4022], ["Si", 0.1667, 0.1667, 0.4022], ["Si", 0.3333, 0.5, 0.4022], ["Si", 0.5, 0.8333, 0.4022], ["Si", 0.5, 0.3333, 0.4022], ["Si", 0.6667, 0.6667, 0.4022], ["Si", 0.8333, 0.0, 0.4022], ["Si", 0.6667, 0.1667, 0.4022], ["Si", 0.8333, 0.5, 0.4022], ["Si", 0.0, 0.8333, 0.4022], ["Si", 0.0, 0.3333, 0.4022], ["C", 1.0, 0.5, 0.3896], ["C", 0.1667, 0.8333, 0.3896], ["C", 0.0, 0.0, 0.3896], ["C", 0.1667, 0.3333, 0.3896], ["C", 0.3333, 0.6667, 0.3896], ["C", 0.3333, 0.1667, 0.3896], ["C", 0.5, 0.5, 0.3896], ["C", 0.6667, 0.8333, 0.3896], ["C", 0.5, 1.0, 0.3896], ["C", 0.6667, 0.3333, 0.3896], ["C", 0.8333, 0.6667, 0.3896], ["C", 0.8333, 0.1667, 0.3896], ["Si", 1.0, 0.5, 0.3512], ["Si", 0.1667, 0.8333, 0.3512], ["Si", 0.0, 0.0, 0.3512], ["Si", 0.1667, 0.3333, 0.3512], ["Si", 0.3333, 0.6667, 0.3512], ["Si", 0.3333, 0.1667, 0.3512], ["Si", 0.5, 0.5, 0.3512], ["Si", 0.6667, 0.8333, 0.3512], ["Si", 0.5, 1.0, 0.3512], ["Si", 0.6667, 0.3333, 0.3512], ["Si", 0.8333, 0.6667, 0.3512], ["Si", 0.8333, 0.1667, 0.3512], ["C", 0.1667, 0.6667, 0.3384], ["C", 0.3333, 0.0, 0.3384], ["C", 0.1667, 0.1667, 0.3384], ["C", 0.3333, 0.5, 0.3384], ["C", 0.5, 0.8333, 0.3384], ["C", 0.5, 0.3333, 0.3384], ["C", 0.6667, 0.6667, 0.3384], ["C", 0.8333, 0.0, 0.3384], ["C", 0.6667, 0.1667, 0.3384], ["C", 0.8333, 0.5, 0.3384], ["C", 0.0, 0.8333, 0.3384], ["C", 0.0, 0.3333, 0.3384], ["H", 0.1667, 0.6667, 0.3168], ["H", 0.3333, 0.0, 0.3168], ["H", 0.1667, 0.1667, 0.3168], ["H", 0.3333, 0.5, 0.3168], ["H", 0.5, 0.8333, 0.3168], ["H", 0.5, 0.3333, 0.3168], ["H", 0.6667, 0.6667, 0.3168], ["H", 0.8333, 0.0, 0.3168], ["H", 0.6667, 0.1667, 0.3168], ["H", 0.8333, 0.5, 0.3168], ["H", 0.0, 0.8333, 0.3168], ["H", 0.0, 0.3333, 0.3168], ["Si", 0.9984, 0.4971, 0.9994], ["Si", 0.1691, 0.8408, 0.0007], ["Si", 0.0037, 0.0056, 0.9977], ["Si", 0.1623, 0.3367, 0.0014], ["Si", 0.3385, 0.6733, 0.9991], ["Si", 0.3349, 0.1649, 0.0016], ["Si", 0.4973, 0.4968, 0.9968], ["Si", 0.6617, 0.8327, 0.9999], ["Si", 0.502, 0.9966, 0.0019], ["Si", 0.6667, 0.3339, 0.9978], ["Si", 0.8378, 0.6726, 0.9986], ["Si", 0.8367, 0.1719, 0.0001], ["C", 0.1667, 0.6688, 0.0108], ["C", 0.3362, 0.0005, 0.0141], ["C", 0.1687, 0.1705, 0.0125], ["C", 0.3337, 0.5029, 0.0114], ["C", 0.4996, 0.832, 0.0147], ["C", 0.5006, 0.3339, 0.0119], ["C", 0.6652, 0.6657, 0.0111], ["C", 0.8334, 0.001, 0.0113], ["C", 0.6678, 0.1681, 0.0122], ["C", 0.8338, 0.5015, 0.0115], ["C", 0.0026, 0.8392, 0.0125], ["C", 0.9985, 0.3352, 0.0146], ["Si", 0.1665, 0.6668, 0.0503], ["Si", 0.3338, 0.0, 0.0517], ["Si", 0.1667, 0.1671, 0.0508], ["Si", 0.3342, 0.501, 0.0503], ["Si", 0.4999, 0.8326, 0.0518], ["Si", 0.5006, 0.3341, 0.0504], ["Si", 0.666, 0.666, 0.05], ["Si", 0.8334, 0.9999, 0.0503], ["Si", 0.6672, 0.1674, 0.0507], ["Si", 0.8332, 0.5001, 0.0502], ["Si", 0.0001, 0.8345, 0.0506], ["Si", 0.9993, 0.3336, 0.0517], ["C", 0.1667, 0.5, 0.0637], ["C", 0.3333, 0.8333, 0.0637], ["C", 0.1667, 1.0, 0.0637], ["C", 0.3333, 0.3333, 0.0637], ["C", 0.5, 0.6667, 0.0637], ["C", 0.5, 0.1667, 0.0637], ["C", 0.6667, 0.5, 0.0637], ["C", 0.8333, 0.8333, 0.0637], ["C", 0.6667, 1.0, 0.0637], ["C", 0.8333, 0.3333, 0.0637], ["C", 0.0, 0.6667, 0.0637], ["C", 0.0, 0.1667, 0.0637], ["Si", 0.1667, 0.5, 0.102], ["Si", 0.3333, 0.8333, 0.102], ["Si", 0.1667, 1.0, 0.102], ["Si", 0.3333, 0.3333, 0.102], ["Si", 0.5, 0.6667, 0.102], ["Si", 0.5, 0.1667, 0.102], ["Si", 0.6667, 0.5, 0.102], ["Si", 0.8333, 0.8333, 0.102], ["Si", 0.6667, 1.0, 0.102], ["Si", 0.8333, 0.3333, 0.102], ["Si", 0.0, 0.6667, 0.102], ["Si", 0.0, 0.1667, 0.102], ["C", 0.1667, 0.6667, 0.1148], ["C", 0.3333, 0.0, 0.1148], ["C", 0.1667, 0.1667, 0.1148], ["C", 0.3333, 0.5, 0.1148], ["C", 0.5, 0.8333, 0.1148], ["C", 0.5, 0.3333, 0.1148], ["C", 0.6667, 0.6667, 0.1148], ["C", 0.8333, 0.0, 0.1148], ["C", 0.6667, 0.1667, 0.1148], ["C", 0.8333, 0.5, 0.1148], ["C", 0.0, 0.8333, 0.1148], ["C", 0.0, 0.3333, 0.1148], ["Si", 0.1667, 0.6667, 0.1531], ["Si", 0.3333, 0.0, 0.1531], ["Si", 0.1667, 0.1667, 0.1531], ["Si", 0.3333, 0.5, 0.1531], ["Si", 0.5, 0.8333, 0.1531], ["Si", 0.5, 0.3333, 0.1531], ["Si", 0.6667, 0.6667, 0.1531], ["Si", 0.8333, 0.0, 0.1531], ["Si", 0.6667, 0.1667, 0.1531], ["Si", 0.8333, 0.5, 0.1531], ["Si", 0.0, 0.8333, 0.1531], ["Si", 0.0, 0.3333, 0.1531], ["C", 1.0, 0.5, 0.1657], ["C", 0.1667, 0.8333, 0.1657], ["C", 0.0, 0.0, 0.1657], ["C", 0.1667, 0.3333, 0.1657], ["C", 0.3333, 0.6667, 0.1657], ["C", 0.3333, 0.1667, 0.1657], ["C", 0.5, 0.5, 0.1657], ["C", 0.6667, 0.8333, 0.1657], ["C", 0.5, 1.0, 0.1657], ["C", 0.6667, 0.3333, 0.1657], ["C", 0.8333, 0.6667, 0.1657], ["C", 0.8333, 0.1667, 0.1657], ["Si", 1.0, 0.5, 0.2041], ["Si", 0.1667, 0.8333, 0.2041], ["Si", 0.0, 0.0, 0.2041], ["Si", 0.1667, 0.3333, 0.2041], ["Si", 0.3333, 0.6667, 0.2041], ["Si", 0.3333, 0.1667, 0.2041], ["Si", 0.5, 0.5, 0.2041], ["Si", 0.6667, 0.8333, 0.2041], ["Si", 0.5, 1.0, 0.2041], ["Si", 0.6667, 0.3333, 0.2041], ["Si", 0.8333, 0.6667, 0.2041], ["Si", 0.8333, 0.1667, 0.2041], ["C", 0.1667, 0.6667, 0.2169], ["C", 0.3333, 0.0, 0.2169], ["C", 0.1667, 0.1667, 0.2169], ["C", 0.3333, 0.5, 0.2169], ["C", 0.5, 0.8333, 0.2169], ["C", 0.5, 0.3333, 0.2169], ["C", 0.6667, 0.6667, 0.2169], ["C", 0.8333, 0.0, 0.2169], ["C", 0.6667, 0.1667, 0.2169], ["C", 0.8333, 0.5, 0.2169], ["C", 0.0, 0.8333, 0.2169], ["C", 0.0, 0.3333, 0.2169], ["H", 0.1667, 0.6667, 0.2385], ["H", 0.3333, 0.0, 0.2385], ["H", 0.1667, 0.1667, 0.2385], ["H", 0.3333, 0.5, 0.2385], ["H", 0.5, 0.8333, 0.2385], ["H", 0.5, 0.3333, 0.2385], ["H", 0.6667, 0.6667, 0.2385], ["H", 0.8333, 0.0, 0.2385], ["H", 0.6667, 0.1667, 0.2385], ["H", 0.8333, 0.5, 0.2385], ["H", 0.0, 0.8333, 0.2385], ["H", 0.0, 0.3333, 0.2385], ["O", 0.198, 0.2927, 0.728], ["O", 0.4816, 0.2055, 0.8062], ["Ba", 0.6084, 0.9987, 0.8567], ["O", 0.5972, 0.8177, 0.697], ["B", 0.9116, 0.3269, 0.9084], ["O", 0.3118, 0.9164, 0.8514], ["B", 0.984, 0.059, 0.8615], ["Ba", 0.8308, 0.0354, 0.6697], ["Ba", 0.7509, 0.7941, 0.7334], ["O", 0.4897, 0.4846, 0.5886], ["Ba", 0.1639, 0.5288, 0.7262], ["B", 0.7894, 0.6533, 0.6794], ["O", 0.472, 0.1421, 0.6435], ["O", 0.6683, 0.871, 0.5885], ["O", 0.1514, 0.1817, 0.8058], ["Ba", 0.6498, 0.6653, 0.623], ["B", 0.5359, 0.7553, 0.7952], ["O", 0.0547, 0.0142, 0.8795], ["O", 0.7144, 0.2101, 0.8108], ["Ba", 0.7515, 0.3056, 0.6281], ["O", 0.0808, 0.8499, 0.8321], ["B", 0.9984, 0.3339, 0.9574], ["O", 0.2738, 0.9486, 0.6676], ["O", 0.6823, 0.4966, 0.7496], ["O", 0.6322, 0.3156, 0.5878], ["O", 0.5877, 0.6248, 0.854], ["B", 0.5004, 0.838, 0.9555], ["O", 0.9668, 0.0779, 0.7188], ["O", 0.028, 0.5146, 0.5885], ["O", 0.0959, 0.8122, 0.8792], ["B", 0.1652, 0.8573, 0.8536], ["Ba", 0.1699, 0.6945, 0.9275], ["O", 0.8938, 0.9013, 0.6324], ["O", 0.8519, 0.6865, 0.9664], ["Ba", 0.848, 0.182, 0.7702], ["O", 0.01, 0.0175, 0.5905], ["O", 0.0552, 0.3391, 0.8161], ["O", 0.6121, 0.9716, 0.7475], ["O", 0.1865, 0.3354, 0.5899], ["B", 0.0782, 0.0577, 0.7857], ["O", 0.8405, 0.666, 0.5904], ["O", 0.9275, 0.4588, 0.902], ["O", 0.5723, 0.6759, 0.7824], ["O", 0.8464, 0.982, 0.8539], ["O", 0.6756, 0.015, 0.6276], ["B", 0.5204, 0.527, 0.8712], ["B", 0.0679, 0.2229, 0.714], ["O", 0.0774, 0.199, 0.8505], ["B", 0.5587, 0.6977, 0.6816], ["O", 0.5122, 0.8405, 0.8092], ["B", 0.1615, 0.5787, 0.6023], ["Ba", 0.9004, 0.4098, 0.8497], ["Ba", 0.3705, 0.3368, 0.7684], ["O", 0.8122, 0.2002, 0.8957], ["O", 0.1954, 0.862, 0.5896], ["Ba", 0.8316, 0.9722, 0.9305], ["Ba", 0.1553, 0.9878, 0.708], ["O", 0.2772, 0.0139, 0.9267], ["B", 0.967, 0.0273, 0.6179], ["B", 0.6746, 0.0096, 0.5994], ["O", 0.8883, 0.7901, 0.9026], ["Ba", 0.0305, 0.7604, 0.6315], ["O", 0.1878, 0.871, 0.9671], ["B", 0.7791, 0.4627, 0.7465], ["B", 0.6006, 0.2244, 0.8205], ["O", 0.3268, 0.1362, 0.9681], ["B", 0.0911, 0.2381, 0.8233], ["Ba", 0.2708, 0.8709, 0.7962], ["O", 0.187, 0.4582, 0.7753], ["O", 0.6317, 0.8351, 0.967], ["Ba", 0.2683, 0.2894, 0.9337], ["O", 0.9016, 0.7574, 0.6949], ["O", 0.0082, 0.3218, 0.928], ["O", 0.1718, 0.0366, 0.7712], ["O", 0.8006, 0.142, 0.5879], ["O", 0.3421, 0.8334, 0.7393], ["O", 0.45, 0.6424, 0.6632], ["B", 0.2581, 0.0043, 0.9535], ["O", 0.6629, 0.3281, 0.9651], ["O", 0.5326, 0.0016, 0.5884], ["Ba", 0.343, 0.211, 0.6062], ["O", 0.8012, 0.5759, 0.6589], ["O", 0.6067, 0.2483, 0.849], ["O", 0.0177, 0.0225, 0.9653], ["O", 0.2811, 0.1746, 0.6618], ["Ba", 0.2111, 0.3859, 0.6496], ["Ba", 0.8183, 0.7835, 0.8217], ["O", 0.1107, 0.5811, 0.8079], ["O", 0.132, 0.3397, 0.9685], ["O", 0.5093, 0.861, 0.9275], ["O", 0.4825, 0.4772, 0.9641], ["O", 0.0381, 0.3021, 0.6952], ["O", 0.0025, 0.4706, 0.966], ["O", 0.9314, 0.99, 0.7857], ["O", 0.2965, 0.6489, 0.5886], ["O", 0.452, 0.4224, 0.8876], ["O", 0.8762, 0.4276, 0.7442], ["B", 0.3472, 0.0928, 0.6585], ["O", 0.5003, 0.9709, 0.9691], ["Ba", 0.5712, 0.1324, 0.9293], ["Ba", 0.3404, 0.1792, 0.8513], ["B", 0.1284, 0.4745, 0.7982], ["O", 0.8639, 0.2024, 0.9669], ["O", 0.364, 0.7056, 0.9659], ["Ba", 0.7166, 0.5371, 0.9311], ["Ba", 0.4055, 0.8549, 0.6353], ["B", 0.0051, 0.8648, 0.8881], ["B", 0.479, 0.9021, 0.7417], ["O", 0.0119, 0.1547, 0.6304], ["O", 0.6464, 0.6308, 0.6847], ["O", 0.1587, 0.585, 0.6294]]}, "structure_after_r2scan": {"lattice_angstrom": [[9.228, 5.328, 0.0], [-9.228, 5.328, 0.0], [0.0, 0.0, 49.351]], "sites_fractional": [["Si", 0.0016, 0.5012, 0.5549], ["Si", 0.1689, 0.8368, 0.5575], ["Si", 0.9978, 0.9991, 0.5573], ["Si", 0.1704, 0.3355, 0.5581], ["Si", 0.3259, 0.6626, 0.555], ["Si", 0.3329, 0.166, 0.5447], ["Si", 0.4968, 0.5008, 0.5567], ["Si", 0.6657, 0.8357, 0.5549], ["Si", 0.5069, 0.0001, 0.5555], ["Si", 0.6634, 0.3296, 0.5559], ["Si", 0.8331, 0.6656, 0.5582], ["Si", 0.8295, 0.1628, 0.5552], ["C", 0.1649, 0.6694, 0.5423], ["C", 0.3375, 0.9998, 0.543], ["C", 0.1643, 0.1654, 0.543], ["C", 0.332, 0.5001, 0.5428], ["C", 0.4958, 0.8297, 0.5426], ["C", 0.4998, 0.3354, 0.5419], ["C", 0.6664, 0.6671, 0.5441], ["C", 0.8346, 0.9997, 0.5425], ["C", 0.6668, 0.1668, 0.5418], ["C", 0.832, 0.4984, 0.5439], ["C", 0.0006, 0.8343, 0.5444], ["C", 1.0, 0.3314, 0.5441], ["Si", 0.1657, 0.6671, 0.5044], ["Si", 0.3342, 0.9985, 0.5035], ["Si", 0.1646, 0.1665, 0.5037], ["Si", 0.3331, 0.5005, 0.5047], ["Si", 0.4992, 0.8321, 0.5044], ["Si", 0.5013, 0.3351, 0.5034], ["Si", 0.6665, 0.6672, 0.5052], ["Si", 0.8337, 0.9993, 0.5045], ["Si", 0.6672, 0.1668, 0.5042], ["Si", 0.8335, 0.4997, 0.5051], ["Si", 0.9993, 0.8327, 0.5055], ["Si", 0.0, 0.333, 0.5051], ["C", 0.1667, 0.5, 0.4916], ["C", 0.3333, 0.8333, 0.4916], ["C", 0.1667, 1.0, 0.4916], ["C", 0.3333, 0.3333, 0.4916], ["C", 0.5, 0.6667, 0.4916], ["C", 0.5, 0.1667, 0.4916], ["C", 0.6667, 0.5, 0.4916], ["C", 0.8333, 0.8333, 0.4916], ["C", 0.6667, 1.0, 0.4916], ["C", 0.8333, 0.3333, 0.4916], ["C", 0.0, 0.6667, 0.4916], ["C", 0.0, 0.1667, 0.4916], ["Si", 0.1667, 0.5, 0.4532], ["Si", 0.3333, 0.8333, 0.4532], ["Si", 0.1667, 1.0, 0.4532], ["Si", 0.3333, 0.3333, 0.4532], ["Si", 0.5, 0.6667, 0.4532], ["Si", 0.5, 0.1667, 0.4532], ["Si", 0.6667, 0.5, 0.4532], ["Si", 0.8333, 0.8333, 0.4532], ["Si", 0.6667, 1.0, 0.4532], ["Si", 0.8333, 0.3333, 0.4532], ["Si", 0.0, 0.6667, 0.4532], ["Si", 0.0, 0.1667, 0.4532], ["C", 0.1667, 0.6667, 0.4405], ["C", 0.3333, 0.0, 0.4405], ["C", 0.1667, 0.1667, 0.4405], ["C", 0.3333, 0.5, 0.4405], ["C", 0.5, 0.8333, 0.4405], ["C", 0.5, 0.3333, 0.4405], ["C", 0.6667, 0.6667, 0.4405], ["C", 0.8333, 0.0, 0.4405], ["C", 0.6667, 0.1667, 0.4405], ["C", 0.8333, 0.5, 0.4405], ["C", 0.0, 0.8333, 0.4405], ["C", 0.0, 0.3333, 0.4405], ["Si", 0.1667, 0.6667, 0.4022], ["Si", 0.3333, 0.0, 0.4022], ["Si", 0.1667, 0.1667, 0.4022], ["Si", 0.3333, 0.5, 0.4022], ["Si", 0.5, 0.8333, 0.4022], ["Si", 0.5, 0.3333, 0.4022], ["Si", 0.6667, 0.6667, 0.4022], ["Si", 0.8333, 0.0, 0.4022], ["Si", 0.6667, 0.1667, 0.4022], ["Si", 0.8333, 0.5, 0.4022], ["Si", 0.0, 0.8333, 0.4022], ["Si", 0.0, 0.3333, 0.4022], ["C", 1.0, 0.5, 0.3896], ["C", 0.1667, 0.8333, 0.3896], ["C", 0.0, 0.0, 0.3896], ["C", 0.1667, 0.3333, 0.3896], ["C", 0.3333, 0.6667, 0.3896], ["C", 0.3333, 0.1667, 0.3896], ["C", 0.5, 0.5, 0.3896], ["C", 0.6667, 0.8333, 0.3896], ["C", 0.5, 1.0, 0.3896], ["C", 0.6667, 0.3333, 0.3896], ["C", 0.8333, 0.6667, 0.3896], ["C", 0.8333, 0.1667, 0.3896], ["Si", 1.0, 0.5, 0.3512], ["Si", 0.1667, 0.8333, 0.3512], ["Si", 0.0, 0.0, 0.3512], ["Si", 0.1667, 0.3333, 0.3512], ["Si", 0.3333, 0.6667, 0.3512], ["Si", 0.3333, 0.1667, 0.3512], ["Si", 0.5, 0.5, 0.3512], ["Si", 0.6667, 0.8333, 0.3512], ["Si", 0.5, 1.0, 0.3512], ["Si", 0.6667, 0.3333, 0.3512], ["Si", 0.8333, 0.6667, 0.3512], ["Si", 0.8333, 0.1667, 0.3512], ["C", 0.1667, 0.6667, 0.3384], ["C", 0.3333, 0.0, 0.3384], ["C", 0.1667, 0.1667, 0.3384], ["C", 0.3333, 0.5, 0.3384], ["C", 0.5, 0.8333, 0.3384], ["C", 0.5, 0.3333, 0.3384], ["C", 0.6667, 0.6667, 0.3384], ["C", 0.8333, 0.0, 0.3384], ["C", 0.6667, 0.1667, 0.3384], ["C", 0.8333, 0.5, 0.3384], ["C", 0.0, 0.8333, 0.3384], ["C", 0.0, 0.3333, 0.3384], ["H", 0.1667, 0.6667, 0.3168], ["H", 0.3333, 0.0, 0.3168], ["H", 0.1667, 0.1667, 0.3168], ["H", 0.3333, 0.5, 0.3168], ["H", 0.5, 0.8333, 0.3168], ["H", 0.5, 0.3333, 0.3168], ["H", 0.6667, 0.6667, 0.3168], ["H", 0.8333, 0.0, 0.3168], ["H", 0.6667, 0.1667, 0.3168], ["H", 0.8333, 0.5, 0.3168], ["H", 0.0, 0.8333, 0.3168], ["H", 0.0, 0.3333, 0.3168], ["Si", 0.9978, 0.496, 0.9999], ["Si", 0.1682, 0.8396, 0.001], ["Si", 0.0042, 0.0045, 0.9981], ["Si", 0.1623, 0.3362, 0.0015], ["Si", 0.3381, 0.6729, 0.9986], ["Si", 0.3346, 0.1636, 0.0016], ["Si", 0.4958, 0.495, 0.9971], ["Si", 0.6612, 0.8313, 0.9997], ["Si", 0.502, 0.9959, 0.0016], ["Si", 0.6662, 0.3332, 0.9984], ["Si", 0.8386, 0.6708, 0.9986], ["Si", 0.8361, 0.1706, 0.0004], ["C", 0.1666, 0.6681, 0.0106], ["C", 0.3363, 0.9996, 0.0139], ["C", 0.1691, 0.1703, 0.0124], ["C", 0.3333, 0.5029, 0.0113], ["C", 0.4995, 0.8314, 0.0143], ["C", 0.4999, 0.3326, 0.012], ["C", 0.6656, 0.6649, 0.0107], ["C", 0.833, 0.9997, 0.0111], ["C", 0.6673, 0.1671, 0.0122], ["C", 0.8336, 0.5004, 0.0118], ["C", 0.002, 0.8377, 0.0126], ["C", 0.9983, 0.334, 0.0146], ["Si", 0.1665, 0.6666, 0.0504], ["Si", 0.334, 0.9999, 0.0516], ["Si", 0.167, 0.1672, 0.0509], ["Si", 0.334, 0.5011, 0.0503], ["Si", 0.4998, 0.8324, 0.0516], ["Si", 0.5002, 0.3337, 0.0505], ["Si", 0.6661, 0.6658, 0.0499], ["Si", 0.8332, 0.9996, 0.0503], ["Si", 0.667, 0.167, 0.0507], ["Si", 0.8331, 0.4998, 0.0504], ["Si", 0.9999, 0.8342, 0.0507], ["Si", 0.9992, 0.3333, 0.0518], ["C", 0.1667, 0.5, 0.0637], ["C", 0.3333, 0.8333, 0.0637], ["C", 0.1667, 1.0, 0.0637], ["C", 0.3333, 0.3333, 0.0637], ["C", 0.5, 0.6667, 0.0637], ["C", 0.5, 0.1667, 0.0637], ["C", 0.6667, 0.5, 0.0637], ["C", 0.8333, 0.8333, 0.0637], ["C", 0.6667, 1.0, 0.0637], ["C", 0.8333, 0.3333, 0.0637], ["C", 0.0, 0.6667, 0.0637], ["C", 0.0, 0.1667, 0.0637], ["Si", 0.1667, 0.5, 0.102], ["Si", 0.3333, 0.8333, 0.102], ["Si", 0.1667, 1.0, 0.102], ["Si", 0.3333, 0.3333, 0.102], ["Si", 0.5, 0.6667, 0.102], ["Si", 0.5, 0.1667, 0.102], ["Si", 0.6667, 0.5, 0.102], ["Si", 0.8333, 0.8333, 0.102], ["Si", 0.6667, 1.0, 0.102], ["Si", 0.8333, 0.3333, 0.102], ["Si", 0.0, 0.6667, 0.102], ["Si", 0.0, 0.1667, 0.102], ["C", 0.1667, 0.6667, 0.1148], ["C", 0.3333, 0.0, 0.1148], ["C", 0.1667, 0.1667, 0.1148], ["C", 0.3333, 0.5, 0.1148], ["C", 0.5, 0.8333, 0.1148], ["C", 0.5, 0.3333, 0.1148], ["C", 0.6667, 0.6667, 0.1148], ["C", 0.8333, 0.0, 0.1148], ["C", 0.6667, 0.1667, 0.1148], ["C", 0.8333, 0.5, 0.1148], ["C", 0.0, 0.8333, 0.1148], ["C", 0.0, 0.3333, 0.1148], ["Si", 0.1667, 0.6667, 0.1531], ["Si", 0.3333, 0.0, 0.1531], ["Si", 0.1667, 0.1667, 0.1531], ["Si", 0.3333, 0.5, 0.1531], ["Si", 0.5, 0.8333, 0.1531], ["Si", 0.5, 0.3333, 0.1531], ["Si", 0.6667, 0.6667, 0.1531], ["Si", 0.8333, 0.0, 0.1531], ["Si", 0.6667, 0.1667, 0.1531], ["Si", 0.8333, 0.5, 0.1531], ["Si", 0.0, 0.8333, 0.1531], ["Si", 0.0, 0.3333, 0.1531], ["C", 1.0, 0.5, 0.1657], ["C", 0.1667, 0.8333, 0.1657], ["C", 0.0, 0.0, 0.1657], ["C", 0.1667, 0.3333, 0.1657], ["C", 0.3333, 0.6667, 0.1657], ["C", 0.3333, 0.1667, 0.1657], ["C", 0.5, 0.5, 0.1657], ["C", 0.6667, 0.8333, 0.1657], ["C", 0.5, 1.0, 0.1657], ["C", 0.6667, 0.3333, 0.1657], ["C", 0.8333, 0.6667, 0.1657], ["C", 0.8333, 0.1667, 0.1657], ["Si", 1.0, 0.5, 0.2041], ["Si", 0.1667, 0.8333, 0.2041], ["Si", 0.0, 0.0, 0.2041], ["Si", 0.1667, 0.3333, 0.2041], ["Si", 0.3333, 0.6667, 0.2041], ["Si", 0.3333, 0.1667, 0.2041], ["Si", 0.5, 0.5, 0.2041], ["Si", 0.6667, 0.8333, 0.2041], ["Si", 0.5, 1.0, 0.2041], ["Si", 0.6667, 0.3333, 0.2041], ["Si", 0.8333, 0.6667, 0.2041], ["Si", 0.8333, 0.1667, 0.2041], ["C", 0.1667, 0.6667, 0.2169], ["C", 0.3333, 0.0, 0.2169], ["C", 0.1667, 0.1667, 0.2169], ["C", 0.3333, 0.5, 0.2169], ["C", 0.5, 0.8333, 0.2169], ["C", 0.5, 0.3333, 0.2169], ["C", 0.6667, 0.6667, 0.2169], ["C", 0.8333, 0.0, 0.2169], ["C", 0.6667, 0.1667, 0.2169], ["C", 0.8333, 0.5, 0.2169], ["C", 0.0, 0.8333, 0.2169], ["C", 0.0, 0.3333, 0.2169], ["H", 0.1667, 0.6667, 0.2385], ["H", 0.3333, 0.0, 0.2385], ["H", 0.1667, 0.1667, 0.2385], ["H", 0.3333, 0.5, 0.2385], ["H", 0.5, 0.8333, 0.2385], ["H", 0.5, 0.3333, 0.2385], ["H", 0.6667, 0.6667, 0.2385], ["H", 0.8333, 0.0, 0.2385], ["H", 0.6667, 0.1667, 0.2385], ["H", 0.8333, 0.5, 0.2385], ["H", 0.0, 0.8333, 0.2385], ["H", 0.0, 0.3333, 0.2385], ["O", 0.2117, 0.2814, 0.7265], ["O", 0.4617, 0.1666, 0.8059], ["Ba", 0.5719, 0.9345, 0.8674], ["O", 0.5499, 0.7986, 0.7109], ["B", 0.8991, 0.3118, 0.9095], ["O", 0.2946, 0.8706, 0.8566], ["B", 0.9614, 0.0268, 0.8584], ["Ba", 0.8371, 0.0243, 0.6701], ["Ba", 0.7751, 0.8113, 0.7392], ["O", 0.4909, 0.4844, 0.5891], ["Ba", 0.2033, 0.5371, 0.7241], ["B", 0.7948, 0.6904, 0.6802], ["O", 0.4774, 0.1379, 0.6433], ["O", 0.6654, 0.8635, 0.5879], ["O", 0.1417, 0.1592, 0.8038], ["Ba", 0.6459, 0.6704, 0.6233], ["B", 0.5351, 0.7356, 0.7994], ["O", 0.0353, 0.9856, 0.8763], ["O", 0.7201, 0.2445, 0.8048], ["Ba", 0.7587, 0.2846, 0.6261], ["O", 0.1024, 0.8553, 0.8295], ["B", 0.997, 0.3323, 0.9577], ["O", 0.2686, 0.9472, 0.6657], ["O", 0.7566, 0.5482, 0.7559], ["O", 0.6369, 0.3138, 0.5881], ["O", 0.5941, 0.5669, 0.8504], ["B", 0.5004, 0.8371, 0.9549], ["O", 0.9684, 0.082, 0.7209], ["O", 0.0251, 0.5121, 0.5885], ["O", 0.0534, 0.77, 0.8752], ["B", 0.1525, 0.8273, 0.853], ["Ba", 0.1402, 0.683, 0.9295], ["O", 0.8995, 0.9007, 0.6325], ["O", 0.858, 0.682, 0.9663], ["Ba", 0.8394, 0.1766, 0.7678], ["O", 0.0088, 0.0168, 0.5904], ["O", 0.0594, 0.3275, 0.8143], ["O", 0.6168, 0.952, 0.7494], ["O", 0.1859, 0.3333, 0.5901], ["B", 0.0734, 0.0351, 0.7843], ["O", 0.8333, 0.6642, 0.5906], ["O", 0.8943, 0.4336, 0.9031], ["O", 0.5814, 0.6675, 0.7855], ["O", 0.8246, 0.9452, 0.8506], ["O", 0.6707, 0.997, 0.6278], ["B", 0.5286, 0.4782, 0.869], ["B", 0.0769, 0.2207, 0.7138], ["O", 0.052, 0.1684, 0.8476], ["B", 0.535, 0.7092, 0.6884], ["O", 0.5001, 0.8075, 0.8147], ["B", 0.159, 0.5726, 0.6019], ["Ba", 0.8782, 0.3563, 0.8499], ["Ba", 0.3631, 0.3152, 0.7695], ["O", 0.8088, 0.1804, 0.897], ["O", 0.1961, 0.8596, 0.5897], ["Ba", 0.8361, 0.9729, 0.9319], ["Ba", 0.169, 0.9972, 0.7079], ["O", 0.267, 0.0084, 0.9264], ["B", 0.966, 0.0261, 0.6175], ["B", 0.6715, 0.9976, 0.5991], ["O", 0.8727, 0.7763, 0.9031], ["Ba", 0.02, 0.7467, 0.6296], ["O", 0.1853, 0.8693, 0.9673], ["B", 0.8381, 0.4977, 0.7503], ["B", 0.5904, 0.1939, 0.818], ["O", 0.3277, 0.1341, 0.9677], ["B", 0.0806, 0.2161, 0.8211], ["Ba", 0.2892, 0.8565, 0.7928], ["O", 0.2126, 0.4519, 0.7756], ["O", 0.6307, 0.8321, 0.9665], ["Ba", 0.2652, 0.2845, 0.9346], ["O", 0.9093, 0.7844, 0.6959], ["O", 0.0069, 0.3213, 0.9279], ["O", 0.1679, 0.0195, 0.7688], ["O", 0.7979, 0.133, 0.588], ["O", 0.3591, 0.812, 0.7384], ["O", 0.4199, 0.6434, 0.6723], ["B", 0.2524, 0.0011, 0.9534], ["O", 0.6619, 0.3286, 0.9656], ["O", 0.5321, 0.997, 0.5884], ["Ba", 0.3586, 0.2121, 0.605], ["O", 0.7876, 0.5982, 0.6612], ["O", 0.5902, 0.1723, 0.8464], ["O", 0.0219, 0.0217, 0.9656], ["O", 0.2927, 0.1817, 0.661], ["Ba", 0.2129, 0.3792, 0.6468], ["Ba", 0.8273, 0.7468, 0.82], ["O", 0.1146, 0.569, 0.8047], ["O", 0.1307, 0.3387, 0.9685], ["O", 0.514, 0.8627, 0.9264], ["O", 0.4783, 0.473, 0.9644], ["O", 0.0522, 0.2977, 0.6941], ["O", 0.0002, 0.4681, 0.9663], ["O", 0.9267, 0.9614, 0.7846], ["O", 0.2943, 0.6452, 0.5886], ["O", 0.4593, 0.3829, 0.8869], ["O", 0.9194, 0.4465, 0.7445], ["B", 0.3502, 0.0922, 0.6575], ["O", 0.5022, 0.9704, 0.9686], ["Ba", 0.5691, 0.1382, 0.9306], ["Ba", 0.3255, 0.1338, 0.851], ["B", 0.1385, 0.4645, 0.7965], ["O", 0.8631, 0.2005, 0.9669], ["O", 0.3627, 0.7064, 0.9651], ["Ba", 0.7034, 0.5345, 0.9327], ["Ba", 0.3953, 0.8523, 0.6326], ["B", 0.9803, 0.8382, 0.8859], ["B", 0.5006, 0.8601, 0.7345], ["O", 1.0, 0.1515, 0.6304], ["O", 0.6642, 0.7055, 0.684], ["O", 0.1559, 0.5764, 0.6291]]}, "definitions": "The barrier for holes is the channel's valence edge less the insulator's, and that for electrons is the insulator's conduction edge less the channel's. By our own rule, the glass's valence edge passes over one filled level for every 20 anions, which in oxides usually puts it 0.2 to 0.7 eV under the highest, and with nitrogen can put it further. Its conduction edge passes over up to as many empty levels that are spread over fewer than ten atoms.", "run_times": ["r²SCAN and HSE06 on the channel's crystal (8 atoms): 8 s on 16 vCPUs (Intel Xeon).", "melt, quench and vibrations of the glass with PET-MAD, 6 runs (108 atoms): 2,261 to 2,433 s each on 4 vCPUs (AMD EPYC).", "r²SCAN relaxation of the glass in the DFT code, 6 runs (108 atoms): 517 to 604 s each on 16 vCPUs (AMD EPYC).", "levels of the glass in the DFT code, once with HSE06 and twice with dielectric-dependent PBE0, 6 runs (108 atoms): 249 to 600 s each on 16 vCPUs (AMD EPYC, Intel Xeon).", "melt and quench of the insulator on the channel with PET-MAD, 10 runs (279 atoms): 724 to 1,791 s each on 16 vCPUs (AMD EPYC, Intel Xeon).", "r²SCAN relaxation of the stack in the DFT code, 10 runs (375 atoms): 254 to 774 s each on 16 vCPUs (AMD EPYC, Intel Xeon)."]}